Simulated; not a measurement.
{"formula": "LiCrV(PO4)2F2", "space_group": "P1", "property": "relaxed structure and formation energy", "method": {"name": "r²SCAN+U (U = 1 eV on Cr and 1 eV on V)", "program": "dft", "known_error": "On oxides and halides with a U in our tests, it missed measured formation enthalpies by 0.03 eV per atom and volumes by 1% on average. Its competing phases and elements may have used any of our builds. Put on one zero, their energies agreed within 0.13 meV per atom in nine of ten, but about one magnetic run in fifty ended in another state."}, "notes": ["A learned potential took the relaxation's first steps, and DFT finished it. No distortion of lower symmetry was looked for, except any that an order of spins or orbitals brings, so the crystal may be unstable against one.", "The hull is built from a list of measured and predicted phases of these elements, in the same method. Most of those were relaxed by a learned potential and then loosely by DFT, which in a few left the potential's cell as it was.", "The energies of the metals with a U, and of O₂, F₂ and Cl₂, each have a shift that is fitted to measured formation enthalpies.", "In our tests on fluorides of Cr and Co, the method favoured the metal's higher valence by about 0.2 eV per metal atom, which bears on the energy above the hull.", "A label such as P1 counts that element's sites, in the structure's order.", "The relaxed crystal is itself among the listed phases, one from the Materials Project.", "In our tests on oxides, the gap in r²SCAN with a U missed measured ones by 0.5 eV on average, and was about as often too wide as too narrow.", "r²SCAN+U can choose the wrong magnetic order, or give one to a crystal that really has none."], "caution": "Some of these results are doubtful; see the notes after them.", "structure": {"cell": {"a": 5.075, "b": 5.255, "c": 7.207, "alpha": 109.87, "beta": 106.32, "gamma": 97.27}, "sites": [["Li", "1a", 0, 0, 0], ["Cr", "1a", 0.5714, 0.9316, 0.3222], ["V", "1a", 0.0648, 0.4271, 0.8131], ["P", "1a", 0.4994, 0.5536, 0.575], ["P", "1a", 0.63, 0.3127, 0.0639], ["O", "1a", 0.3073, 0.2223, 0.9442], ["O", "1a", 0.328, 0.5567, 0.7274], ["O", "1a", 0.419, 0.259, 0.41], ["O", "1a", 0.4214, 0.7675, 0.4876], ["O", "1a", 0.7226, 0.0983, 0.1525], ["O", "1a", 0.724, 0.6106, 0.2233], ["O", "1a", 0.7922, 0.2859, 0.905], ["O", "1a", 0.8138, 0.6456, 0.7213], ["F", "1a", 0.2119, 0.7552, 0.081], ["F", "1a", 0.9208, 0.109, 0.5567]], "relaxed_in": "r²SCAN+U (U = 1 eV on Cr and 1 eV on V)", "before_relaxation": {"source": "a calculated one from the Materials Project", "space_group": "P1", "cell": {"a": 5.154, "b": 5.353, "c": 7.336, "alpha": 109.61, "beta": 106.04, "gamma": 97.73}, "sites": [["Li", "1a", 0, 0, 0], ["Cr", "1a", 0.5782, 0.9324, 0.3223], ["V", "1a", 0.0709, 0.4283, 0.8137], ["P", "1a", 0.5075, 0.549, 0.5758], ["P", "1a", 0.6355, 0.3184, 0.0634], ["O", "1a", 0.3149, 0.2267, 0.9451], ["O", "1a", 0.3363, 0.56, 0.727], ["O", "1a", 0.4262, 0.2552, 0.4171], ["O", "1a", 0.4329, 0.7566, 0.4843], ["O", "1a", 0.726, 0.1101, 0.1558], ["O", "1a", 0.731, 0.6162, 0.2151], ["O", "1a", 0.7987, 0.2845, 0.9061], ["O", "1a", 0.82, 0.643, 0.7218], ["F", "1a", 0.2166, 0.7565, 0.0797], ["F", "1a", 0.9289, 0.1108, 0.558]]}}, "values": {"formation_energy_eV_per_atom": -2.626, "energy_above_hull_meV_per_atom": 5, "band_gap_eV": 1.13, "gap_is_direct": false, "least_direct_gap_eV": 1.16, "density_g_per_cm3": 3.34, "volume_Å3_per_atom": 11.21, "magnetic_order": "ferromagnetic", "kind_of_order_is_decided_in_this_method": true, "net_moment_μB_per_formula_unit": 4.0, "dimensions_of_bonding": 3, "is_polar": true, "nearest_neighbours_Å": {"P–O": 1.51, "V–O": 1.77, "V–F": 1.89, "Li–F": 1.91, "Cr–F": 1.92}, "neighbours": {"Li": "1 F at 1.91 Å and 4 O at 2.03 to 2.13 Å", "Cr": "2 F at 1.92 and 1.98 Å and 4 O at 1.94 to 1.98 Å [CrF₂O₄ octahedron]", "V": "4 O at 1.77 to 1.98 Å and 2 F at 1.89 and 1.96 Å [VO₄F₂ octahedron, uneven bonds, angles 84 to 96°]", "P1 and P2": "4 O at 1.51 to 1.58 Å", "O1, O7 and O8": "1 P at 1.54 to 1.57 Å, 1 V at 1.87 to 1.98 Å and 1 Li at 2.04 to 2.13 Å", "O2": "1 P at 1.58 Å and 1 V at 1.77 Å (P–O–V 157°)", "O3, O4 and O6": "1 P at 1.51 Å and 1 Cr at 1.94 to 1.96 Å (P–O–Cr 133 to 142°)", "O5": "1 P at 1.53 Å, 1 Cr at 1.98 Å and 1 Li at 2.03 Å", "F1": "1 Li at 1.91 Å, 1 V at 1.96 Å and 1 Cr at 1.98 Å", "F2": "1 V at 1.89 Å and 1 Cr at 1.92 Å (V–F–Cr 138°)"}, "shortest_distances_of_other_pairs_Å": {"Li–V": 2.95, "Li–Cr": 3.31, "Cr–V": 3.56}, "lowest_mixture_of_other_formulas": [{"formula": "LiCr(PO4)F", "space_group": "P-1", "share_of_atoms": 0.533, "formation_energy_eV_per_atom": -2.671, "structure_is_from": "the Materials Project"}, {"formula": "V(PO4)F", "space_group": "C2/c", "share_of_atoms": 0.467, "formation_energy_eV_per_atom": -2.584, "structure_is_from": "the Materials Project"}], "energy_above_that_mixture_meV_per_atom": 5}, "notes_on_the_results": {"notes": ["Through its 4 O and 1 F, Li shares edges with 2 V and 1 P, and corners with 2 Cr and 2 P. Through its 4 O and 2 F, Cr shares corners with 2 Li, 2 V and 4 P. Through its 4 O and 2 F, V shares edges with 2 Li, and corners with 2 Cr and 4 P. Through its 4 O, P1 shares corners with 1 Li, 2 Cr and 2 V. Through its 4 O, P2 shares an edge with 1 Li, and corners with 1 Li, 2 Cr and 2 V.", "The formation energy is relative to bcc Li, Cr's fitted energy, V's fitted energy, black P (measured enthalpies usually start from red P or else from white P, which lies higher), O₂'s fitted energy and F₂'s fitted energy.", "Another structure of this formula, one from the Materials Project in space group P-1, lies 2 meV per atom above the crystal, which counts as a tie, and has nearly the same volume.", "Occupations of the d shells' natural orbitals, out of 1 for each spin, with U = 1 eV on Cr and 1 eV on V: Cr, majority 0.98, 0.97 × 2, 0.29, 0.23 and minority 0.23, 0.19, 0.09, 0.08, 0.07; V, majority 0.99, 0.34, 0.26, 0.24 × 2 and minority 0.30, 0.23, 0.19, 0.17, 0.09.", "The electrons with a U may settle in several states, and this is the lowest that a search found in this cell.", "The band gap is indirect, from the zone-boundary point k = (0, 0.5, 0) to the zone-boundary point k = (0, 0.5, −0.5). Both edges of the gap belong to the majority spin. The least direct gap within one spin lies at the zone-boundary point k = (0, 0.5, 0). Here k is in the reciprocal axes of the conventional cell."]}, "run_times": {"relaxation_and_ground_state": ["The learned potential PET-OMat, first guess at the structure, which DFT may not use (15 atoms): 11 s on 4 vCPUs (AMD EPYC).", "r²SCAN+U single point, 28 runs (spin-polarised): from 8 s (15 atoms, 60 k-points) to 2.8 min (60 atoms, 80 k-points) on 16 vCPUs, summing to 12 min.", "r²SCAN+U single point, 5 runs (15 atoms, light settings): from 22 s to 47 s (both of those: 45 k-points, spin-polarised) on 4 vCPUs (Intel Xeon), summing to 2.5 min.", "r²SCAN+U search for the lowest filling of the orbitals, 2 runs (15 atoms, 18 k-points, spin-polarised, light settings): 20 to 66 s each on 4 vCPUs (Intel Xeon).", "r²SCAN+U relaxation (15 atoms, 60 k-points, spin-polarised, 7 steps): 16 s on 16 vCPUs (AMD EPYC).", "r²SCAN+U single point with band energies, 2 runs (15 atoms, 320 k-points, spin-polarised): 46 s (bands at 214 k-points) and 66 s (bands at 44 k-points) on 16 vCPUs.", "Together these used 4.2 vCPU-hours."]}}